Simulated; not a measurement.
{"formula": "Mg5Pd4Pt", "space_group": "P4/mmm", "property": "Bader charges", "method": {"name": "r²SCAN, with Bader's analysis of the density", "program": "our DFT code", "known_error": "In our tests on over 100 crystals, our DFT code's and VASP's mean charges of an element differed by 0.01 e in the median, and by about 0.3 e at most, in perchlorates, where our DFT code's match a calculation with all the electrons."}, "notes": ["Sites are numbered by element in the order of the structure's list, and are given only where an element's atoms differ by 0.05 e or more.", "A Bader charge is not an oxidation state: in a salt it's usually smaller, and in an alloy it also counts how the atoms share the space.", "Our own script averages the atoms' charges, and gives any maximum of the density on a bond between two like atoms of a non-metal or metalloid to those atoms.", "Electrons between the atoms, as in an electride, count as an atom's unless the density has a maximum there.", "The values leave out spin–orbit coupling."], "values": {"mean_charges_e": {"Mg": 1.59, "Pd": -1.54, "Pt": -1.8}, "charges_of_unlike_sites_e": {"Pd1": -1.58, "Pd2": -1.5}, "mean_basin_volumes_Å3": {"Mg": 5.4, "Pd": 25.6, "Pt": 27.0}}, "structure": {"cell": {"a": 3.207, "c": 15.212}, "sites": [["Mg", "1a", 0, 0, 0], ["Mg", "2g", 0, 0, 0.2004], ["Mg", "2g", 0, 0, 0.4015], ["Pd", "2h", 0.5, 0.5, 0.1002], ["Pd", "2h", 0.5, 0.5, 0.3003], ["Pt", "1d", 0.5, 0.5, 0.5]], "relaxed_in": "r²SCAN", "starting_structure": "a calculated one from the Alexandria database"}, "ground_state": {"method": "r²SCAN", "program": "our DFT code", "energy_above_hull_meV_per_atom": 8, "magnetic_order": "none"}, "run_times": {"this_property": ["Our DFT code, r²SCAN single point with Bader charges (10 atoms, 576 k-points): 23 s on 4 vCPUs (AMD EPYC)."]}}